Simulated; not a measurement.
{"formula": "InAs", "space_group": "F-43m", "property": "a dopant's or impurity's charge states, levels and formation energy", "of": {"defect": "V on In's site"}, "series": ["Guests on In's site in InAs (F-43m)", "V on In's site in different crystals"], "results": {"r²SCAN+rVV10": {"method": {"name": "r²SCAN+rVV10 supercell at one k-point, searched from several starting structures in PBEsol, corrected for its size, and set against HSE06's band edges, with the energies of the states that are stable or nearly so from a larger supercell of 128 atoms at four k-points", "program": "VASP 6.6.1 for the supercells and the alignment of the band edges, and our DFT code for the host's permittivities, gap in HSE06 and competing phases, with our own scripts for the search, the relaxations and the size correction", "known_error": "As it's run here, against 45 measured levels of 3d metals on a site (19 in Si or Ge), this method was 0.21 eV off on average, or 17% of the gap (101% at worst), and mostly too high, where guessing mid-gap is 24% off. Any that it didn't find in the gap (8) count as at its edge. That missed our pass mark, since it often mistook the change from one guest to another. As it's run here, 30 levels of 3d metals were 0.19 eV from measured ones on average, or 22% of their mean depth, and mostly too high. Any that it didn't find in the gap (1) count as at its edge. For impurities of all sorts it missed our pass mark in Ge, since it lacked over a fifth of the levels and it often mistook the change from one guest to another: 29 levels were 24% of the gap off on average, and mostly too high. The tests of the method as it's run here weren't blind: the calculation, and our rules for which values count, were refined after results on those cases had been seen, though nothing was fitted to them. With earlier builds and no larger supercell, a blind test passed our mark on 28 levels of Ti to Cu, nearly all in tetrahedral semiconductors, whose depths were 0.18 eV from measured ones on average (21% of the mean depth), though both in gaps of over 3.5 eV were 0.8 eV too high. Formation energies were checked only for 8 interstitial 3d metals in Si, and were 0.43 eV (16%) from measured ones on average, and mostly too low.", "formation_energies": "They are VASP's, all lowered by 0.02 eV, which is our DFT code's difference from it on single points at a charge of 0, each with its own elements. That is because VASP's PAW files here are lighter."}, "values": {"host_band_gap_in_HSE06_eV": 0.43, "stable_charges": [0], "transition_levels": [], "formation_energy_with_fermi_level_at_valence_band_top_eV": {"0": 1.24}, "formation_energy_with_fermi_level_in_mid_gap_eV": 1.24, "growth_for_these_energies": {"favours_the_defect": "most", "chemical_potentials_from_elements_at_0_K_eV": {"V": -1.36, "In": -0.72}, "in_equilibrium_with": ["solid VAs from the Materials Project"]}, "unpaired_electrons": {"0": 2}}, "bader_charges": {"method": "Bader's partition of r²SCAN+rVV10's density in our DFT code, on VASP's structures and spins, in units of e. They are usually much smaller than formal charges.", "by_the_cell's_charge": {"0": {"guest": 1.24, "atom_that_it_replaces": 0.84, "nearest_neighbours": [{"element": "As", "count": 4, "mean_charge": -0.93, "in_the_perfect_crystal": -0.84}]}}}, "second_code": {"method": "Our DFT code repeated the stable states in r²SCAN+rVV10 as single points on VASP's structures and spins, with its own PAW files and its own energies of the elements. It then searched each for a lower electronic state, with the spin free and the atoms held. The structures, the band edges, any change in a larger supercell and any hydrogen-like estimate are taken from the first calculation, so those aren't checked.", "formation_energy_from_the_elements_in_mid_gap": {"VASP_eV": 0.63, "dft_eV": 0.61, "difference_as_percent": -3.0}, "search_by_charge": {"0": "It found no state more than 0.05 eV lower."}}}, "HSE06": {"method": {"name": "HSE06 supercell at one k-point, with the atoms relaxed from where r²SCAN+rVV10 left them after a search in PBEsol, and corrected for its size, with r²SCAN+rVV10's changes of energy in a larger supercell of 128 atoms at four k-points", "program": "Our DFT code, after the semilocal runs in VASP 6.6.1, with our own scripts for the search, the relaxations and the size correction", "known_error": "As it's run here, against 45 measured levels of 3d metals on a site (19 in Si or Ge), this method was 0.18 eV off on average, or 16% of the gap (101% at worst), where guessing mid-gap is 24% off. Any that it didn't find in the gap (7) count as at its edge. That missed our pass mark, since it often mistook the change from one guest to another. As it's run here, 30 levels of 3d metals were 0.18 eV from measured ones on average, or 21% of their mean depth. Any that it didn't find in the gap (5) count as at its edge. For impurities of all sorts it missed our pass mark in Ge, since it lacked over a fifth of the levels and it often mistook the change from one guest to another: 30 levels were 24% of the gap off on average, and mostly too high. The tests of the method as it's run here weren't blind: the calculation, and our rules for which values count, were refined after results on those cases had been seen, though nothing was fitted to them."}, "values": {"host_band_gap_eV": 0.43, "stable_charges": [0], "transition_levels": []}}, "DD-RSH-CAM": {"method": {"name": "DD-RSH-CAM supercell at one k-point, with the atoms relaxed from where r²SCAN+rVV10 left them after a search in PBEsol, and corrected for its size, with r²SCAN+rVV10's changes of energy in a larger supercell of 128 atoms at four k-points", "program": "Our DFT code, after the semilocal runs in VASP 6.6.1, with our own scripts for the search, the relaxations and the size correction", "known_error": "As it's run here, against 42 measured levels of 3d metals on a site (19 in Si or Ge), this method was 0.23 eV off on average, or 19% of the gap (89% at worst), where guessing mid-gap is 24% off. Any that it didn't find in the gap (7) count as at its edge. That missed our pass mark, since it often mistook the change from one guest to another. It gave no value for 3 more. As it's run here, 27 levels of 3d metals were 0.44 eV from measured ones on average, or 51% of their mean depth. We count that as a miss. Any that it didn't find in the gap (7) count as at its edge. It gave no value for 3 more, which may be the harder ones. For impurities of all sorts it missed our pass mark in Ge, since it lacked over a fifth of the levels and it often mistook the change from one guest to another: 30 levels were 23% of the gap off on average, and mostly too high. The tests of the method as it's run here weren't blind: the calculation, and our rules for which values count, were refined after results on those cases had been seen, though nothing was fitted to them."}, "values": {"host_band_gap_eV": 0.53, "stable_charges": [0], "transition_levels": []}}}, "formation_energy_from_the_elements_in_mid_gap": {"about": "The guest comes from its element at 0 K, and any atom that it replaces returns to its own, so no compound limits their chemical potentials. The Fermi level is in the middle of HSE06's gap, and each method has its own lowest charge there. The elements have r²SCAN's structures and magnetic orders in each method, but for weak moments and moves worth under 0.05 eV, and any change that r²SCAN found in a larger supercell is added in each. Unless it's noted otherwise, the r²SCAN and rev-vdW-DF2 values are VASP's, shifted by our DFT code's difference from it on single points in r²SCAN. The HSE06 value comes from the same code and supercells as its levels, with no dispersion forces. The rev-vdW-DF2 value comes from single points in VASP on r²SCAN's structures and spins, at each charge within 0.5 eV of the lowest in r²SCAN. HSE06's and rev-vdW-DF2's formation energies haven't been checked against measurements. HSE06's value rests on elemental V, and a hybrid is poorly suited to a metal with partly filled d bands.", "r²SCAN+rVV10": {"program": "VASP, shifted towards our DFT code", "charge": 0, "energy_eV": 0.61}, "HSE06": {"program": "our DFT code", "charge": 0, "energy_eV": -0.02, "by_charge_with_fermi_level_at_valence_band_top_eV": {"0": -0.02}}, "rev-vdW-DF2": {"program": "VASP, shifted towards our DFT code", "charge": 0, "energy_eV": 0.84}, "agreement": {"on_the_sign": "too near zero to tell", "spread_eV": 0.86, "spread_as_percent_of_the_mean_size": 176}}, "explaining_quantities": {"about": "These are for the first supercell, and the charges that came out stable, except those whose energy is only an estimate. Each functional relaxes from the last one's structure, and stops once it's predicted to gain under 8 meV more (16 in r²SCAN, after its first step), so distances may be a few hundredths of an Å off its own minimum, or still the last one's. One k-point can split bonds that should be equal, by as much as 6% for a soft centre in a narrow gap, and so a splitting of that size doesn't show a real distortion. A guest's move off its site may be false too. Orbitals are Kohn–Sham ones at the supercell's one k-point, which misses the band edges, and count from that functional's own valence-band top with no correction for the cell's charge, so they aren't transition levels. The nearest atoms needn't all be bonded.", "host_band_edges_on_r²SCAN+rVV10's_structure_with_the_mean_potentials_aligned": {"r²SCAN+rVV10": {"valence_band_top_eV": 0.0, "conduction_band_bottom_eV": 0.13}, "HSE06": {"valence_band_top_eV": -0.16, "conduction_band_bottom_eV": 0.26}}, "host_static_permittivity_in_HSE06_principal_values": [14.7, 14.7, 14.7], "r²SCAN+rVV10": {"moments_and_shares": "within VASP's atomic spheres", "nearest_atoms_of_the_replaced_atom_Å": {"As": [2.63, 2.63, 2.64, 2.64]}, "by_charge": {"0": {"nearest_atoms_Å": {"As": [2.49, 2.49, 2.5, 2.5]}, "guest_off_its_site_Å": 0.08, "largest_move_of_a_host_atom_Å": 0.19, "the_cell's_moment_μB": 2, "moment_on_the_guest_μB": 1.96, "highest_filled_orbital": {"eV": -0.16, "percent_on_the_guest": 3}, "lowest_empty_orbital": {"eV": 0.96, "percent_on_the_guest": 60}}}}, "HSE06": {"moments_and_shares": "Hirshfeld's and Voronoi's, in our DFT code", "nearest_atoms_of_the_replaced_atom_Å": {"As": [2.63, 2.63, 2.64, 2.64]}, "by_charge": {"0": {"nearest_atoms_Å": {"As": [2.51, 2.51, 2.51, 2.52]}, "guest_off_its_site_Å": 0.08, "largest_move_of_a_host_atom_Å": 0.17, "the_cell's_moment_μB": 2, "moment_on_the_guest_μB": 2.09, "highest_filled_orbital": {"eV": -0.22, "percent_on_the_guest": 2}, "lowest_empty_orbital": {"eV": 1.45, "percent_on_the_guest": 44}}}}, "DD-RSH-CAM": {"moments_and_shares": "Hirshfeld's and Voronoi's, in our DFT code", "nearest_atoms_of_the_replaced_atom_Å": {"As": [2.63, 2.63, 2.64, 2.64]}, "by_charge": {"0": {"nearest_atoms_Å": {"As": [2.51, 2.51, 2.52, 2.53]}, "guest_off_its_site_Å": 0.08, "largest_move_of_a_host_atom_Å": 0.16, "the_cell's_moment_μB": 2, "moment_on_the_guest_μB": 2.12, "highest_filled_orbital": {"eV": -0.21, "percent_on_the_guest": 2}, "lowest_empty_orbital": {"eV": 1.61, "percent_on_the_guest": 41}}}}}, "structure": {"host": {"relaxed_in": "r²SCAN+rVV10", "relaxed_by": "our DFT code", "cell": {"a": 6.082}, "sites": [["In", "4a", 0, 0, 0], ["As", "4c", 0.25, 0.25, 0.25]], "starting_structure": "a measured one from the Crystallography Open Database"}, "defect_in_r²SCAN+rVV10": {"supercell_vectors_Å": [[9.123, 0.0, -9.123], [0.0, 9.123, -9.123], [9.123, 9.123, 0.0]], "the_16_nearest_atoms_from_the_guest_by_charge_Å": {"0": [["As", -1.46, -1.38, 1.47], ["As", 1.47, -1.38, -1.46], ["As", -1.41, 1.5, -1.41], ["As", 1.42, 1.49, 1.41], ["In", -3.03, -2.96, 0.01], ["In", 0.02, -2.96, -3.03], ["In", 0.0, -2.95, 3.04], ["In", 3.04, -2.95, 0.01], ["In", -3.01, 0.1, -3.01], ["In", 3.02, 0.1, 3.02], ["In", 3.04, 0.08, -3.03], ["In", -3.03, 0.08, 3.04], ["In", 0.01, 3.09, -3.01], ["In", -3.01, 3.09, 0.01], ["In", 0.0, 3.09, 3.01], ["In", 3.02, 3.09, 0.0]]}}}, "notes": {"on all the methods": ["Charges from +2 to −2 were calculated, in a supercell of 54 atoms whose images lie 12.9 Å apart. There, at one mean-value k-point, away from Γ, VASP relaxed 29 defect structures with PBEsol, and then, with r²SCAN+rVV10, the best at each charge that the defect held. A relaxation stops, often at its first step in the second functional, once it is predicted to gain under 4 meV more in the first or 8 meV in the second (16 after its first step), and that gain is counted. One that runs out of steps may have up to 50 meV left. The size correction (after Kumagai and Oba) uses a static permittivity of 14.7, from our DFT code's perturbation theory with HSE06. Of the structures in PBEsol, 4 began from random distortions, at a charge of 0. Where PBEsol left other forms near the best there, the lowest few were relaxed in r²SCAN+rVV10 too. That stage found no clearly lower state that is counted.", "Only the nearest neighbours are listed, so longer bonds may be left out.", "Every value leaves out spin–orbit coupling, which in r²SCAN+rVV10 narrows the host's gap by 0.11 eV (80%).", "The host was relaxed with its symmetry kept. On a coarser k-mesh that both codes took, VASP's gap with the supercell's PAW files differs from our DFT code's in HSE06 by −0.006 eV (−1.5%), and in DD-RSH-CAM by −0.042 eV (−7.8%). The conduction-band bottom is set by our DFT code's gap, so depths below it from VASP's cells would change by as much against VASP's own.", "DD-RSH-CAM's share of exact exchange comes from the electronic permittivity in HSE06, since r²SCAN nearly closes the gap, and wasn't made self-consistent. Fitted to the screening in the random-phase approximation on r²SCAN's bands, its inverse range is 1.17 Å⁻¹.", "Spin–orbit coupling closes the host's gap in r²SCAN, or nearly does, and may invert its bands, so that gap's change may understate how far the edges move.", "The search can still miss a lower structure. In 91 settled defects of a random sample, twelve further random starting structures at each charge that they held lowered the least energy at some Fermi level by over 0.1 eV in 11, in r²SCAN's first supercell. The median of those falls was 0.4 eV (17% of the gap), and the largest 1.9 eV. Counting unstable charges too, 27 of 424 states fell by over 0.1 eV. This record's values include no such further random structures.", "To scale any error here, 0.1 eV is 23% of this crystal's gap in HSE06. The tests and other runs of ours that the methods' notes cite mostly used earlier builds of the programs."], "on r²SCAN+rVV10": ["Aligned by the mean electrostatic potential, HSE06's valence-band top lies 0.16 eV below r²SCAN+rVV10's, and its conduction-band bottom 0.14 eV above r²SCAN+rVV10's, whose gap is 0.13 eV with the supercell's settings. Unless it is said below, a deep level stays put while those edges move, so its depth changes by that edge's shift.", "With r²SCAN+rVV10, VASP also relaxed the states that are stable or nearly so in a larger supercell, of 128 atoms whose images lie 17.2 Å apart, and corrected them likewise. That changed their energies by +0.01 eV at 0. In that cell they and the perfect crystal were last relaxed with four k-points in place of one, which by itself changed their energies by up to 0.01 eV. The results include those changes, while the structures are the first cell's. Any other charge takes the change of the nearest one that was repeated. Counting from the valence-band top, the first cell alone gave no level in the gap.", "The defect is neutral at every Fermi level, with no level in the gap. No positive state was found to be stable in the gap (though the crossing (+2/0) lies only 0.29 eV inside the valence band).", "At a charge of 0, with two unpaired electrons and 87% of the atoms' spin on one V, it has 4 As at 2.49 Å, where In had 4 As at 2.63 Å.", "Where V has a partly filled d or f shell, its levels are less sure, since r²SCAN misplaces such a shell.", "With the Fermi level at the valence-band top, the formation energy is 4.17 eV at a charge of −2. By these runs that charge is never stable, and in a larger cell the defect may not keep it.", "The chemical potentials rest on energies at 0 K in r²SCAN+rVV10, by our DFT code, of the elements, the host and any competing phases, each relaxed within its symmetry and searched for lower magnetic states in small cells. Those phases were picked from lists of known and predicted crystals by earlier calculations and learned potentials' estimates, so one may have been missed. Unmeasured cells that seem to be only the host with a little of the guest weren't counted.", "The formation energy depends only on the difference between the two chemical potentials, and other pairs may give the same."], "on HSE06": ["Our DFT code then relaxed the perfect cell and four of the defect's structures in HSE06, on the same lattice but without dispersion forces. The perfect cell's atoms hardly moved. The valence-band top is the perfect cell's highest level, moved by HSE06's step from its k-point to the true top, and the gap of 0.4 eV is HSE06's by our DFT code.", "At each structure's end our DFT code searched for a lower electronic state, with the net spin free. The atoms were held in that search, so it can miss a state that is lower only once they have moved. At a charge of +2 it found a state 0.16 eV lower, with a net moment of 2.0 μB, which isn't counted, since a carrier is in a band or a wide orbital there, which gains too much by exchange with itself in so small a cell.", "With r²SCAN+rVV10, VASP also relaxed the states that are stable or nearly so in a larger supercell, of 128 atoms whose images lie 17.2 Å apart, and corrected them likewise. That changed their energies by +0.01 eV at 0. In that cell they and the perfect crystal were last relaxed with four k-points in place of one, which by itself changed their energies by up to 0.01 eV. HSE06 wasn't run in that cell, and its energies at those charges are given the same changes. Any other charge takes the change of the nearest one that was repeated.", "The defect is neutral at every Fermi level, with no level found in the gap. No positive state was found to be stable in the gap. No negative state was found to be stable in the gap.", "Counting from the valence-band top, the study from r²SCAN+rVV10's energies, in the same gap, has no level in the gap.", "At a charge of 0, with two unpaired electrons and 92% of the atoms' spin on one V, it has 4 As at 2.51 Å, where In had 4 As at 2.63 Å.", "The defect's own relaxation in HSE06 gained 0.00 eV at +2, 0.01 eV at 0, 0.05 eV at −1 and 0.03 eV at −2.", "Where V has a partly filled d or f shell, its levels are less sure, since its starting structures and spins come from semilocal functionals, and a hybrid too can misplace such a shell."], "on DD-RSH-CAM": ["Our DFT code then relaxed the perfect cell and four of the defect's structures in DD-RSH-CAM, on the same lattice but without dispersion forces. The perfect cell's atoms hardly moved. The valence-band top is the perfect cell's highest level, moved by DD-RSH-CAM's step from its k-point to the true top, and the gap of 0.5 eV is DD-RSH-CAM's by our DFT code. DD-RSH-CAM's share of exact exchange falls from 100% at short range to 8% at long range, which is the inverse of the crystal's electronic permittivity, and is half way between at 0.4 Å.", "At each structure's end our DFT code searched for a lower electronic state, with the net spin free. The atoms were held in that search, so it can miss a state that is lower only once they have moved. At a charge of +2 it found a state 0.80 eV lower, with a net moment of 2.0 μB, which isn't counted, since a carrier is in a band or a wide orbital there, which gains too much by exchange with itself in so small a cell.", "With r²SCAN+rVV10, VASP also relaxed the states that are stable or nearly so in a larger supercell, of 128 atoms whose images lie 17.2 Å apart, and corrected them likewise. That changed their energies by +0.01 eV at 0. In that cell they and the perfect crystal were last relaxed with four k-points in place of one, which by itself changed their energies by up to 0.01 eV. DD-RSH-CAM wasn't run in that cell, and its energies at those charges are given the same changes. Any other charge takes the change of the nearest one that was repeated.", "The defect is neutral at every Fermi level, with no level found in the gap. No positive state was found to be stable in the gap. No negative state was found to be stable in the gap (though the crossing (0/−1) lies only 0.32 eV inside the conduction band).", "Counting from the valence-band top, the study from r²SCAN+rVV10's energies, in HSE06's gap of 0.4 eV, has no level in the gap.", "At a charge of 0, with two unpaired electrons and 92% of the atoms' spin on one V, it has 4 As at 2.52 Å, where In had 4 As at 2.63 Å.", "In DD-RSH-CAM some of the charge is in a band at a charge of −2, so that state is left out.", "The defect's own relaxation in DD-RSH-CAM gained 0.01 eV at +2, 0.02 eV at 0 and 0.11 eV at −1.", "Where V has a partly filled d or f shell, its levels are less sure, since its starting structures and spins come from semilocal functionals, and a hybrid too can misplace such a shell."]}, "run_times": ["HSE06 single point, with a search for lower states, in our DFT code (54 atoms): 13 s on one H200.", "HSE06 relaxation, with a search for lower states, in our DFT code, 5 runs (54 atoms): 10 to 39 s each on one H200.", "HSE06 band edges of the host in our DFT code (2 atoms): 17 s on 16 vCPUs (Intel Xeon).", "DD-RSH-CAM single point, with a search for lower states, in our DFT code (54 atoms): 30 s on one H200.", "DD-RSH-CAM relaxation, with a search for lower states, in our DFT code, 5 runs (54 atoms): 12 to 77 s each on one H200.", "DD-RSH-CAM band edges of the host in our DFT code (2 atoms): 13 s on 16 vCPUs (AMD EPYC).", "HSE06 single point of a reference in our DFT code, 2 runs (1 atoms): 14 to 24 s each on 8 vCPUs (AMD EPYC).", "r²SCAN+rVV10 single point, with a search for lower states, in our DFT code, 2 runs (54 atoms): 44 to 74 s each on 8 vCPUs (AMD EPYC).", "r²SCAN+rVV10 single point of a reference in our DFT code, 2 runs (1 atoms): 3 s each on 8 vCPUs (AMD EPYC)."]}